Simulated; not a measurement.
{"formula": "ZrOsGe", "space_group": "P-62m", "property": "Bader charges", "method": {"name": "r²SCAN, with Bader's analysis of the density", "program": "our DFT code", "known_error": "In our tests on over 100 crystals, our DFT code's and VASP's mean charges of an element differed by 0.01 e in the median, and by about 0.3 e at most, in perchlorates, where our DFT code's match a calculation with all the electrons."}, "notes": ["Sites are numbered by element in the order of the structure's list, and are given only where an element's atoms differ by 0.05 e or more.", "A Bader charge is not an oxidation state: in a salt it's usually smaller, and in an alloy it also counts how the atoms share the space.", "Our own script averages the atoms' charges, and gives any maximum of the density on a bond between two like atoms of a non-metal or metalloid to those atoms.", "Electrons between the atoms, as in an electride, count as an atom's unless the density has a maximum there.", "The values leave out spin–orbit coupling.", "The remaining notes are on the crystal's structure and ground state.", "A real form can lie above another if it is made at high pressure or temperature. DFT can also misrank two forms, as r²SCAN puts rutile above anatase, and hcp Co above bcc."], "values": {"mean_charges_e": {"Zr": 1.67, "Os": -1.04, "Ge": -0.63}, "charges_of_unlike_sites_e": {"Ge1": -0.03, "Ge2": -0.92}, "mean_basin_volumes_Å3": {"Zr": 13.2, "Os": 20.5, "Ge": 16.1}}, "structure": {"cell": {"a": 6.729, "c": 3.814}, "sites": [["Zr", "3f", 0.4162, 0, 0], ["Os", "3g", 0.7553, 0, 0.5], ["Ge", "1a", 0, 0, 0], ["Ge", "2d", "1/3", "2/3", 0.5]], "relaxed_in": "r²SCAN", "starting_structure": "a calculated one from the Materials Project"}, "ground_state": {"method": "r²SCAN", "program": "our DFT code", "energy_above_hull_meV_per_atom": 21, "magnetic_order": "none"}, "notes_on_the_results": {"notes": ["The remaining notes are on the crystal's structure and ground state.", "The crystal lies 21 meV per atom above another structure of this formula, one built by analogy with a form of ZrRuGe, in space group Ima2."]}, "run_times": {"this_property": ["Our DFT code, r²SCAN single point with Bader charges (9 atoms, 832 k-points): 36 s on 4 vCPUs (AMD EPYC)."]}}